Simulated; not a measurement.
{"formula": "La2Rh5P2", "space_group": "P4/mmm", "property": "optical response and colour of a metal", "method": {"name": "r²SCAN", "program": "dft", "known_error": "In our tests on 21 metals, its reflectance near 633 nm missed the measured one by 4 percentage points in the median, but by 19 to 28 in copper, TiN and AuAl₂, and in an earlier test by 38 in VN."}, "notes": ["The spectrum is that of independent particles, without local fields or spin–orbit coupling. The free electrons' damping isn't calculated, but taken as 0.1 eV. The transitions between bands are smeared by 0.1 eV, and their lifetimes, which would smooth peaks and dips, are left out.", "A reflectance is a flat surface's at normal incidence, and the colour is that of its mirror reflection in daylight. They and ε are means over polarisations. The film is free-standing and has that mean ε, and the sunlight is AM1.5G. The sphere is far smaller than the wavelength, and a value for a range is a mean over photon energy.", "r²SCAN misplaces the f levels of La, so the transitions from or to them are unreliable.", "The lowest plasmon is taken as the first energy at which ε₁ rises through zero with an ε₂ under 2, or under 5 if that zero is sharp. The strongest peak of energy loss can lie far higher. Over 8 eV ε₁ often grazes zero, so the plasmon can be many eV wide, and another zero could have counted. Its energy hasn't been tested against measurement."], "values": {"unscreened_plasma_energy_of_free_electrons_eV": 3.3, "polarisation_of_plasmon_and_onset": "none, as they are those of the mean ε", "lowest_plasmon_eV": 12.54, "interband_onset_eV": null, "reflectance_percent": {"450 nm": 49, "550 nm": 54, "633 nm": 55, "650 nm": 55}, "permittivity_at_633_nm": {"ε1": -0.96, "ε2": 20}, "interband_ε2": {"0.5 eV": 43, "0.75 eV": 41, "1 eV": 38, "1.25 eV": 39, "1.5 eV": 34, "2 eV": 19, "3 eV": 10, "5 eV": 7.8}, "plasmonic_quality_−ε1/ε2_at_633_nm": 0.05, "colour_CIELAB": {"L*": 78, "a*": -1, "b*": 5, "C*": 5}, "sunlight_absorbed_by_an_opaque_piece_percent": 43, "daylight_through_a_10_nm_film_percent": 25, "width_of_hyperbolic_range_eV": 0.0, "absorption_of_a_small_sphere_in_water_um2_per_um3": {"400 to 700 nm": 18, "700 to 1350 nm": 4.2}, "mean_interband_ε2_from_800_to_2500_nm": 39}, "structure": {"cell": {"a": 4.17, "c": 9.088}, "sites": [["La", "1a", 0, 0, 0], ["La", "1b", 0, 0, 0.5], ["Rh", "1c", 0.5, 0.5, 0], ["Rh", "4i", 0, 0.5, 0.2396], ["P", "2h", 0.5, 0.5, 0.339]], "relaxed_in": "r²SCAN", "starting_structure": "a calculated one from the Alexandria database"}, "ground_state": {"method": "r²SCAN", "program": "dft", "energy_above_hull_meV_per_atom": 46, "magnetic_order": "none"}, "notes_on_the_results": {"notes": ["The mean ε₁ first rises through zero at 0.42 eV, but with an ε₂ of 52 that is too damped to count as a plasmon. The lowest zero that is sharp, or has little loss, is the plasmon at 12.54 eV.", "Up to 8 eV, the mean ε₂ of the transitions between bands has local peaks of 45 at 0.6 eV and 12 at 4.1 eV. It is already over 1 at 0.3 eV, the lowest energy that is looked at, so no onset is given. A clear window, in which it stays under 1 just above the plasmon, is looked for only where the plasmon lies under 5 eV.", "At 633 nm, by axis, ε is −2.5 + 19i across c and 2.1 + 21i along c. Depending on the polarisation, it reflects 55% across c and 53% along c, a contrast of 3 points by the unrounded values.", "The absorption of a small sphere of it in water has no strong, clear peak between 0.5 and 5 eV, but rises to 52 μm² per μm³ by 5 eV. The sphere's plasmon needs ε₁ near −3.5 and a small ε₂.", "From 1.31 eV to 2.13 eV, ε₁ is negative for one polarisation and positive for another, and that is the widest of several such stretches. But to count as hyperbolic it has to be larger in size than ε₂ in both, and no such range is 0.05 eV wide. Within that stretch it comes nearest at 1.51 eV, where ε is −6.5 + 36i across c and 5.1 + 28i along c."]}, "run_times": {"this_property": ["r²SCAN single point with independent-particle optics (9 atoms, 384 k-points, 192-point k-mesh for the optics, 155 bands, k·p interpolation between the k-points): 2.9 min on 4 vCPUs (Intel Xeon)."]}}